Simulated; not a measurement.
{"material": "Cr(110) on Si-ended RuSi(111) (caesium chloride structure)", "family": "metal films on silicides and a germanide", "design": {"metal": "Cr(110)", "substrate": "RuSi(111):Si"}, "interface": "Cr(110) on Si-ended RuSi(111) (caesium chloride structure)", "metal_structure": "bcc", "model": "A clean film on a clean face, at 0 K. It is strained to a common cell with at least six of its atoms to a layer, and never to a smaller one or a multiple of that, even where the two lattices match, so it usually meets the face at many different sites. The work of adhesion is the work to part them, or twice the metal's surface energy if that is less. The contact angle follows from it by the Young–Dupré equation.", "method": "r²SCAN+rVV10 with PAW at 450 eV, in our DFT code. The learned potential PET-MAD searched for the face's reconstruction and the film's placing, and DFT relaxed the lowest that it found, with the ceramic's lower half held and the film's outer layers rigid. There is no dipole correction. Each material's crystal and surface energy, and an insulator's band edges, were calculated once beforehand, and aren't among this design's timed runs.", "check_against_measurements": {"summary": "No measurement of wetting was found for these crystals, so the values are unchecked. On insulating oxides and halides, the same method's changes were 0.73 J/m² off, against 0.84 for predicting none.", "properties": {}}, "warnings": ["This face's ending names its highest atoms, or an ionic crystal's highest cation, which needn't make up its whole outer plane.", "This method makes chromium far too magnetic, with 2.4 to 2.8 μB inside test films and a lattice constant of 2.945 Å in our DFT code, and 2.7 μB and 2.950 Å for the crystal in VASP, against a measured 0.62 μB and 2.884 Å (as quoted by Harris-Lee et al. 2021, arXiv:2103.02532). Held nonmagnetic, in cells of other strains, its surface energy was a quarter higher, and its work to part about 0.1 J/m² higher on three oxides and 1.0 higher on one nitride. So its values needn't be real chromium's.", "The pair was screened for reactions by a potential with no spin, which can miss this metal's."], "work_of_adhesion_J_per_m2": 3.74, "work_to_part_J_per_m2": 3.74, "work_to_part_before_sides_relax_J_per_m2": 4.32, "work_to_part_by_PET_MAD_J_per_m2": 3.92, "given_back_as_sides_relax_J_per_m2": {"film": 0.28, "ceramic": 0.3}, "contact_angle_degrees": 79, "metal_surface_energy_J_per_m2": 3.13, "ceramic_surface_energy_mean_of_both_faces_J_per_m2": 2.55, "first_layer_above_highest_ceramic_atom_angstrom": 1.83, "first_layer_to_nearest_ceramic_atom": {"Cr–Ru": {"least_angstrom": 2.73, "mean_angstrom": 2.98, "film_atoms": 22, "film_atoms_near_the_least": 15, "near_means_within_angstrom": 0.35}, "Cr–Si": {"least_angstrom": 2.3, "mean_angstrom": 2.47, "film_atoms": 22, "film_atoms_near_the_least": 20, "near_means_within_angstrom": 0.35}}, "in_the_top_angstrom_of_a_cell_of_the_bare_face": "1 Si and 1 Ru", "area_angstrom2": 131.8, "film_principal_strains": [0.0207, -0.0428], "angle_as_laid_between_film_shortest_in_plane_bond_and_face_shortest_repeat_degrees": 3.7, "k_mesh": [4, 2, 1], "crystals": ["RuSi is indexed in Pm-3m, with a = 2.908 Å, as DFT relaxed it. It started from the Materials Project's entry mp-381, which PET-MAD relaxed first."], "structure_relaxed_by_PET_MAD": {"cell_angstrom": [[6.169, 3.562, 0.0], [-12.338, 14.247, 0.0], [0.0, 0.0, 26.042]], "elements": ["Ru", "Ru", "Ru", "Ru", "Ru", "Ru", "Ru", "Ru", "Ru", "Si", "Si", "Si", "Si", "Si", "Si", "Si", "Si", "Si", "Ru", "Ru", "Ru", "Ru", "Ru", "Ru", "Ru", "Ru", "Ru", "Si", "Si", "Si", "Si", "Si", "Si", "Si", "Si", "Si", "Ru", "Ru", "Ru", "Ru", "Ru", "Ru", "Ru", "Ru", "Ru", "Si", "Si", "Si", "Si", "Si", "Si", "Si", "Si", "Si", "Ru", "Ru", "Ru", "Ru", "Ru", "Ru", "Ru", "Ru", "Ru", "Si", "Si", "Si", "Si", "Si", "Si", "Si", "Si", "Si", "Ru", "Ru", "Ru", "Ru", "Ru", "Ru", "Ru", "Ru", "Ru", "Si", "Si", "Si", "Si", "Si", "Si", "Si", "Si", "Si", "Cr", "Cr", "Cr", "Cr", "Cr", "Cr", "Cr", "Cr", "Cr", "Cr", "Cr", "Cr", "Cr", "Cr", "Cr", "Cr", "Cr", "Cr", "Cr", "Cr", "Cr", "Cr", "Cr", "Cr", "Cr", "Cr", "Cr", "Cr", "Cr", "Cr", "Cr", "Cr", "Cr", "Cr", "Cr", "Cr", "Cr", "Cr", "Cr", "Cr", "Cr", "Cr", "Cr", "Cr", "Cr", "Cr", "Cr", "Cr", "Cr", "Cr", "Cr", "Cr", "Cr", "Cr", "Cr", "Cr", "Cr", "Cr", "Cr", "Cr", "Cr", "Cr", "Cr", "Cr", "Cr", "Cr", "Cr", "Cr", "Cr", "Cr", "Cr", "Cr", "Cr", "Cr", "Cr", "Cr", "Cr", "Cr", "Cr", "Cr", "Cr", "Cr", "Cr", "Cr", "Cr", "Cr", "Cr", "Cr"], "positions_angstrom": [[-10.282, 13.06, 5.5], [-8.226, 9.498, 5.5], [-6.169, 13.06, 5.5], [-0.0, 9.498, 5.5], [-4.113, 9.498, 5.5], [2.056, 5.936, 5.5], [-2.056, 5.936, 5.5], [4.113, 2.374, 5.5], [-0.0, 2.374, 5.5], [-8.226, 14.247, 6.13], [-6.169, 10.685, 6.13], [-4.113, 14.247, 6.13], [-4.113, 7.123, 6.13], [-2.056, 10.685, 6.13], [-2.056, 3.562, 6.13], [-0.0, 7.123, 6.13], [6.169, 3.562, 6.13], [2.056, 3.562, 6.13], [-6.169, 15.434, 7.111], [-4.113, 11.872, 7.111], [-8.226, 11.872, 7.111], [-2.056, 8.311, 7.111], [-6.169, 8.311, 7.111], [-0.0, 4.749, 7.111], [-4.113, 4.749, 7.111], [2.056, 1.187, 7.111], [4.113, 4.749, 7.111], [-10.282, 13.06, 7.823], [-8.225, 9.498, 7.823], [-6.169, 13.06, 7.823], [-0.0, 9.498, 7.823], [-4.113, 9.498, 7.823], [2.056, 5.936, 7.823], [-2.056, 5.936, 7.823], [4.113, 2.374, 7.823], [-0.0, 2.374, 7.823], [-8.225, 14.247, 8.686], [-6.169, 10.685, 8.686], [-4.113, 14.247, 8.686], [-4.113, 7.123, 8.686], [-2.056, 10.685, 8.686], [-2.056, 3.562, 8.686], [0.0, 7.123, 8.686], [0.0, 0.0, 8.686], [2.056, 3.562, 8.686], [-6.178, 15.417, 9.489], [-4.111, 11.87, 9.46], [-8.218, 11.874, 9.499], [-2.06, 8.299, 9.497], [-6.148, 8.333, 9.507], [0.002, 4.742, 9.51], [-4.135, 4.732, 9.486], [2.069, 1.201, 9.487], [4.094, 4.747, 9.488], [-10.271, 13.019, 10.384], [-8.152, 9.547, 10.388], [-6.211, 13.036, 10.31], [-0.05, 9.547, 10.313], [-4.095, 9.504, 10.346], [1.99, 5.921, 10.385], [-2.043, 5.872, 10.386], [4.15, 2.365, 10.317], [0.007, 2.404, 10.389], [-8.233, 14.206, 11.228], [-6.154, 10.693, 11.266], [-4.071, 14.294, 11.237], [-4.142, 7.135, 11.193], [-1.993, 10.742, 11.147], [-2.05, 3.55, 11.223], [-0.06, 7.024, 11.33], [0.01, -0.012, 11.125], [2.015, 3.559, 11.304], [-6.186, 15.338, 12.02], [-4.077, 11.952, 11.9], [-8.208, 11.882, 12.2], [-2.093, 8.224, 12.017], [-6.049, 8.358, 12.108], [0.007, 4.684, 12.257], [-4.297, 4.803, 11.96], [2.143, 1.21, 11.963], [4.061, 4.736, 11.965], [-10.489, 13.191, 12.788], [-8.23, 9.414, 12.81], [-6.064, 12.986, 12.648], [-0.212, 9.511, 12.684], [-3.798, 9.794, 12.755], [2.114, 6.08, 12.787], [-2.221, 5.803, 12.772], [4.253, 2.466, 12.724], [-0.021, 1.962, 12.806], [-10.054, 17.66, 14.129], [-8.648, 20.1, 14.618], [-12.529, 21.642, 14.178], [-7.553, 22.705, 14.748], [-11.446, 24.307, 14.572], [-15.454, 25.778, 14.539], [-10.554, 26.703, 14.704], [-14.362, 28.528, 14.721], [-18.278, 30.24, 14.572], [-13.392, 31.159, 14.61], [-4.798, 18.534, 14.574], [-8.5, 15.332, 14.53], [-7.27, 18.112, 14.559], [-11.284, 19.636, 14.731], [-6.21, 20.8, 14.775], [-9.964, 22.172, 14.54], [-14.196, 23.782, 14.551], [-8.968, 24.855, 14.684], [-13.042, 26.317, 14.652], [-16.887, 28.047, 14.379], [-11.957, 28.899, 14.258], [-15.651, 30.551, 14.757], [-7.934, 16.721, 16.445], [-6.757, 19.292, 16.536], [-10.683, 20.938, 16.507], [-5.605, 21.906, 16.601], [-9.564, 23.501, 16.533], [-13.511, 25.073, 16.501], [-14.598, 22.516, 16.492], [-12.407, 27.683, 16.516], [-16.338, 29.308, 16.521], [-17.448, 26.728, 16.372], [-15.209, 31.936, 16.534], [-4.234, 19.79, 16.472], [-9.27, 18.806, 16.469], [-7.04, 24.009, 16.551], [-8.174, 21.409, 16.583], [-12.079, 22.986, 16.424], [-16.086, 24.612, 16.483], [-11.007, 25.565, 16.572], [-14.951, 27.199, 16.51], [-18.824, 28.863, 16.471], [-13.732, 29.792, 16.54], [-5.375, 17.197, 16.504], [-9.859, 17.505, 18.459], [-8.737, 20.096, 18.459], [-12.663, 21.714, 18.459], [-7.616, 22.686, 18.459], [-11.541, 24.305, 18.459], [-15.467, 25.924, 18.459], [-10.42, 26.895, 18.459], [-14.346, 28.514, 18.459], [-18.271, 30.133, 18.459], [-13.224, 31.104, 18.459], [-4.812, 18.476, 18.459], [-8.457, 15.4, 18.459], [-7.335, 17.991, 18.459], [-11.261, 19.61, 18.459], [-6.214, 20.581, 18.459], [-10.139, 22.2, 18.459], [-14.065, 23.819, 18.459], [-9.018, 24.79, 18.459], [-12.944, 26.409, 18.459], [-16.869, 28.028, 18.459], [-11.822, 29.0, 18.459], [-15.748, 30.619, 18.459], [-7.896, 16.696, 20.542], [-6.774, 19.286, 20.542], [-10.7, 20.905, 20.542], [-5.653, 21.876, 20.542], [-9.579, 23.495, 20.542], [-13.504, 25.114, 20.542], [-14.626, 22.524, 20.542], [-12.383, 27.705, 20.542], [-16.308, 29.324, 20.542], [-17.43, 26.733, 20.542], [-15.187, 31.914, 20.542], [-4.251, 19.772, 20.542], [-9.298, 18.8, 20.542], [-7.055, 23.981, 20.542], [-8.177, 21.391, 20.542], [-12.102, 23.01, 20.542], [-16.028, 24.628, 20.542], [-10.981, 25.6, 20.542], [-14.906, 27.219, 20.542], [-18.832, 28.838, 20.542], [-13.785, 29.809, 20.542], [-5.372, 17.181, 20.542]]}, "structure_relaxed_by_DFT": {"cell_angstrom": [[6.169, 3.562, 0.0], [-12.338, 14.247, 0.0], [0.0, 0.0, 26.042]], "elements": ["Ru", "Ru", "Ru", "Ru", "Ru", "Ru", "Ru", "Ru", "Ru", "Si", "Si", "Si", "Si", "Si", "Si", "Si", "Si", "Si", "Ru", "Ru", "Ru", "Ru", "Ru", "Ru", "Ru", "Ru", "Ru", "Si", "Si", "Si", "Si", "Si", "Si", "Si", "Si", "Si", "Ru", "Ru", "Ru", "Ru", "Ru", "Ru", "Ru", "Ru", "Ru", "Si", "Si", "Si", "Si", "Si", "Si", "Si", "Si", "Si", "Ru", "Ru", "Ru", "Ru", "Ru", "Ru", "Ru", "Ru", "Ru", "Si", "Si", "Si", "Si", "Si", "Si", "Si", "Si", "Si", "Ru", "Ru", "Ru", "Ru", "Ru", "Ru", "Ru", "Ru", "Ru", "Si", "Si", "Si", "Si", "Si", "Si", "Si", "Si", "Si", "Cr", "Cr", "Cr", "Cr", "Cr", "Cr", "Cr", "Cr", "Cr", "Cr", "Cr", "Cr", "Cr", "Cr", "Cr", "Cr", "Cr", "Cr", "Cr", "Cr", "Cr", "Cr", "Cr", "Cr", "Cr", "Cr", "Cr", "Cr", "Cr", "Cr", "Cr", "Cr", "Cr", "Cr", "Cr", "Cr", "Cr", "Cr", "Cr", "Cr", "Cr", "Cr", "Cr", "Cr", "Cr", "Cr", "Cr", "Cr", "Cr", "Cr", "Cr", "Cr", "Cr", "Cr", "Cr", "Cr", "Cr", "Cr", "Cr", "Cr", "Cr", "Cr", "Cr", "Cr", "Cr", "Cr", "Cr", "Cr", "Cr", "Cr", "Cr", "Cr", "Cr", "Cr", "Cr", "Cr", "Cr", "Cr", "Cr", "Cr", "Cr", "Cr", "Cr", "Cr", "Cr", "Cr", "Cr", "Cr"], "positions_angstrom": [[-10.282, 13.06, 5.5], [-8.226, 9.498, 5.5], [-6.169, 13.06, 5.5], [-0.0, 9.498, 5.5], [-4.113, 9.498, 5.5], [2.056, 5.936, 5.5], [-2.056, 5.936, 5.5], [4.113, 2.374, 5.5], [-0.0, 2.374, 5.5], [-8.226, 14.247, 6.13], [-6.169, 10.685, 6.13], [-4.113, 14.247, 6.13], [-4.113, 7.123, 6.13], [-2.056, 10.685, 6.13], [-2.056, 3.562, 6.13], [-0.0, 7.123, 6.13], [6.169, 3.562, 6.13], [2.056, 3.562, 6.13], [-6.169, 15.434, 7.111], [-4.113, 11.872, 7.111], [-8.226, 11.872, 7.111], [-2.056, 8.311, 7.111], [-6.169, 8.311, 7.111], [-0.0, 4.749, 7.111], [-4.113, 4.749, 7.111], [2.056, 1.187, 7.111], [4.113, 4.749, 7.111], [-10.282, 13.06, 7.823], [-8.225, 9.498, 7.823], [-6.169, 13.06, 7.823], [0.0, 9.498, 7.823], [-4.113, 9.498, 7.823], [2.056, 5.936, 7.823], [-2.056, 5.936, 7.823], [4.113, 2.374, 7.823], [0.0, 2.374, 7.823], [-8.225, 14.247, 8.686], [-6.169, 10.685, 8.686], [-4.113, 14.247, 8.686], [-4.113, 7.123, 8.686], [-2.056, 10.685, 8.686], [-2.056, 3.562, 8.686], [0.0, 7.123, 8.686], [0.0, 0.0, 8.686], [2.056, 3.562, 8.686], [-6.173, 15.425, 9.442], [-4.118, 11.866, 9.468], [-8.212, 11.873, 9.483], [-2.061, 8.307, 9.473], [-6.153, 8.338, 9.495], [-0.007, 4.74, 9.491], [-4.127, 4.742, 9.473], [2.074, 1.193, 9.478], [4.1, 4.751, 9.484], [-10.197, 13.04, 10.36], [-8.174, 9.553, 10.41], [-6.217, 13.008, 10.319], [-0.028, 9.569, 10.311], [-4.124, 9.504, 10.364], [1.987, 5.915, 10.393], [-2.042, 5.868, 10.372], [4.119, 2.386, 10.315], [-0.006, 2.417, 10.387], [-8.218, 14.229, 11.224], [-6.169, 10.698, 11.246], [-4.042, 14.282, 11.212], [-4.135, 7.139, 11.202], [-2.021, 10.726, 11.18], [-2.069, 3.552, 11.255], [-0.043, 7.047, 11.228], [0.016, 0.003, 11.156], [2.027, 3.564, 11.184], [-6.132, 15.383, 11.836], [-4.126, 11.935, 11.944], [-8.223, 11.907, 12.249], [-2.05, 8.246, 11.932], [-6.059, 8.353, 12.132], [-0.029, 4.697, 12.282], [-4.265, 4.79, 11.944], [2.132, 1.223, 11.963], [4.064, 4.732, 11.987], [-10.481, 13.17, 12.736], [-8.244, 9.425, 12.798], [-6.128, 13.079, 12.653], [-0.182, 9.529, 12.674], [-3.831, 9.695, 12.762], [2.077, 6.025, 12.782], [-2.179, 5.875, 12.738], [4.334, 2.382, 12.711], [-0.007, 2.061, 12.779], [-10.091, 17.638, 13.811], [-8.762, 20.089, 14.702], [-12.53, 21.576, 14.003], [-7.623, 22.73, 14.81], [-11.576, 24.288, 14.735], [-15.571, 25.841, 14.629], [-10.624, 26.815, 14.868], [-14.464, 28.535, 14.806], [-18.401, 30.201, 14.6], [-13.423, 31.12, 14.747], [-4.912, 18.576, 14.636], [-8.62, 15.426, 14.697], [-7.403, 18.083, 14.64], [-11.296, 19.575, 14.838], [-6.288, 20.726, 14.914], [-10.067, 22.178, 14.619], [-14.202, 23.745, 14.633], [-9.101, 24.833, 14.723], [-13.094, 26.368, 14.715], [-16.952, 28.028, 14.49], [-11.991, 28.941, 14.302], [-15.815, 30.603, 14.847], [-7.99, 16.717, 16.762], [-6.86, 19.305, 16.8], [-10.774, 20.928, 16.763], [-5.755, 21.921, 16.872], [-9.665, 23.504, 16.782], [-13.626, 25.097, 16.763], [-14.746, 22.536, 16.79], [-12.523, 27.714, 16.779], [-16.442, 29.323, 16.771], [-17.554, 26.733, 16.691], [-15.31, 31.947, 16.798], [-4.341, 19.82, 16.761], [-9.379, 18.796, 16.755], [-7.146, 24.033, 16.767], [-8.279, 21.415, 16.821], [-12.203, 22.987, 16.702], [-16.167, 24.631, 16.763], [-11.113, 25.584, 16.821], [-15.039, 27.207, 16.772], [-18.938, 28.863, 16.745], [-13.885, 29.817, 16.804], [-5.48, 17.212, 16.765], [-9.971, 17.52, 18.865], [-8.849, 20.11, 18.865], [-12.775, 21.729, 18.865], [-7.727, 22.701, 18.865], [-11.653, 24.32, 18.865], [-15.579, 25.939, 18.865], [-10.532, 26.91, 18.865], [-14.457, 28.529, 18.865], [-18.383, 30.148, 18.865], [-13.336, 31.119, 18.865], [-4.923, 18.491, 18.865], [-8.569, 15.415, 18.865], [-7.447, 18.006, 18.865], [-11.373, 19.625, 18.865], [-6.325, 20.596, 18.865], [-10.251, 22.215, 18.865], [-14.177, 23.834, 18.865], [-9.13, 24.805, 18.865], [-13.055, 26.424, 18.865], [-16.981, 28.043, 18.865], [-11.934, 29.015, 18.865], [-15.859, 30.634, 18.865], [-8.008, 16.711, 20.947], [-6.886, 19.301, 20.947], [-10.812, 20.92, 20.947], [-5.764, 21.891, 20.947], [-9.69, 23.51, 20.947], [-13.616, 25.129, 20.947], [-14.738, 22.539, 20.947], [-12.494, 27.72, 20.947], [-16.42, 29.338, 20.947], [-17.542, 26.748, 20.947], [-15.298, 31.929, 20.947], [-4.362, 19.786, 20.947], [-9.41, 18.815, 20.947], [-7.167, 23.996, 20.947], [-8.288, 21.406, 20.947], [-12.214, 23.024, 20.947], [-16.14, 24.643, 20.947], [-11.092, 25.615, 20.947], [-15.018, 27.234, 20.947], [-18.944, 28.853, 20.947], [-13.896, 29.824, 20.947], [-5.484, 17.196, 20.947]]}, "run_times": ["search of a film's placings with PET-MAD (178 atoms): 95 s on 16 vCPUs (Intel Xeon).", "r²SCAN+rVV10 relaxation of a slab in our DFT code (178 atoms): 2,272 s on 60 vCPUs (AMD EPYC).", "r²SCAN+rVV10 relaxation of a slab in our DFT code, 5 runs (88 to 90 atoms): 84 to 3,548 s each on 16 vCPUs (AMD EPYC, Intel Xeon)."]}